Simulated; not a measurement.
{"molecule": "Ti(OtBu)4", "what": "The cross section and rate for the ionisation of tetrakis(tert-butoxo)titanium by electrons, with its polarisability, in the gas", "formula": "C16H36O4Ti", "ligands": {"OtBu": "tert-butoxo"}, "about": "Each species is calculated as one molecule in vacuum, in its lowest form found. Molecules are chosen to fill series, and some have never been made.", "series": ["The ions of M(OtBu)4, in the gas", "The ions of TiX4, in the gas", "The ions of TiCl₄₋ₙ(OtBu)ₙ, in the gas", "The ions of Ti(OtBu)ₙ, in the gas"], "method": {"structure": "The lowest form found of the neutral, a singlet, from starts that the learned potential OrbMol-v2 proposed. It was relaxed in ωB97X-D3(BJ), in PySCF.", "cross_section": "The binary-encounter-Bethe (BEB) model of Kim and Rudd (Phys. Rev. A 50, 3954), a formula with no fitted constant, on the binding and kinetic energies of Hartree–Fock orbitals from PySCF 2.15.1. Those are in def2-TZVP. The level with the largest share (88%) of the orbital that ωB97X-D3(BJ)'s ion lacks is moved to ωB97M-V's vertical ionisation energy, as is any that lies above that, and the others keep Hartree–Fock's energies, which are often too deep. The rates depend strongly on those levels, so they're rougher than the peak. It's the total over all the ions that a collision gives, but leaves out excitation followed by autoionisation. Orbitals of like energies are listed together. Atoms beyond Ne have that basis uncontracted, and SBKJC core potentials, after Huo and Kim (Chem. Phys. Lett. 319, 576). Ionisation from those cores is left out.", "on_G₀W₀'s_levels": "The same sum, on ωB97X-D3(BJ)'s orbitals in that basis, with their binding energies from PySCF's G₀W₀ (density-fitted, by analytic continuation), and with no level moved. Each estimates a band of the photoelectron spectrum, without spin–orbit coupling, though beyond about 20 eV a real band often breaks up into satellites. Levels that DFT puts deeper than 40 eV only keep DFT's energies, and are marked so. A level's make-up is Löwdin's, in the free atoms' orbitals.", "dipole_and_polarisability": "ωB97M-V without its VV10 term, in PySCF, with all electrons in x2c-TZVPPall and diffuse functions. The polarisability is the electronic part alone, from the dipole in small static fields."}, "checks_against_measurements": ["On 1 measured peak cross section of a transition metal's compound, BEB on Hartree–Fock's levels is off by 0.30 Å² (2.0%), but that is too few to judge. BEB on G₀W₀'s levels is off by 9.7%.", "The rates, and the cross sections away from the peak, aren't checked.", "On 23 measured first photoelectron bands of transition metals' compounds (mostly closed shells), G₀W₀ is off by a mean of 0.25 eV (2.6%) and at most 0.7 eV, which passes the limit of 5% that was set beforehand. Their deeper levels aren't checked.", "On 16 measured polarisabilities (of hydrides, halides, three metallocenes and OsO4), ωB97M-V is off by a mean of 0.31 Å³ (3.6%), which passes the limit of 6% that was set beforehand, as do its trends. It had no case like this one, so this counts as unchecked."], "vertical_ionisation_energy_eV": {"ωB97M-V": 9.07, "PBE0-D3(BJ)": 8.57, "r²SCAN-D4": 8.16, "B2GP-PLYP-D3(BJ)": 9.01}, "Hartree–Fock_orbitals_[binding_eV,kinetic_eV,electrons]": [[11.0, 55.0, 2, "moved to the ionisation energy"], [11.2, 54.2, 4], [11.8, 48.0, 6], [12.2, 45.7, 4], [13.4, 37.7, 8], [13.7, 36.2, 8], [13.9, 29.8, 8], [14.2, 39.4, 6], [14.4, 38.8, 2], [15.0, 30.0, 12], [15.2, 30.9, 4], [16.7, 31.4, 12], [17.1, 34.4, 8], [17.4, 35.8, 4], [20.4, 45.3, 6], [20.7, 43.4, 2], [25.3, 34.8, 16], [28.6, 42.5, 8], [35.6, 69.2, 8], [52.6, 65.9, 6], [82.9, 37.7, 2], [305.6, 435.9, 32], [558.5, 794.4, 8]], "BEB_cross_section_Å²": {"10 eV": 0.108, "12 eV": 0.492, "15 eV": 3.4, "20 eV": 13.7, "30 eV": 30.3, "50 eV": 45.2, "70 eV": 49.2, "100 eV": 48.9, "200 eV": 39.8, "500 eV": 23.8, "1000 eV": 14.5}, "its_peak": {"eV": 81, "Å²": 49.6}, "BEB_rate_coefficient_for_Maxwellian_electrons_m³_per_s": {"kT = 2 eV": {"value": 5.7e-16, "with_the_methods'_highest_and_lowest_ionisation_energies": [5.7e-16, 6.9e-16]}, "kT = 3 eV": {"value": 5.9e-15, "with_the_methods'_highest_and_lowest_ionisation_energies": [5.9e-15, 6.4e-15]}, "kT = 5 eV": {"value": 4.8e-14, "with_the_methods'_highest_and_lowest_ionisation_energies": [4.8e-14, 4.9e-14]}, "kT = 10 eV": {"value": 2.9e-13, "with_the_methods'_highest_and_lowest_ionisation_energies": [2.9e-13, 3e-13]}}, "on_G₀W₀'s_levels": {"G₀W₀_levels_[binding_eV,kinetic_eV,electrons,make-up]": [[9.4, 60.7, 4, "68% O 2p, 24% C 2p"], [9.6, 59.6, 2, "65% O 2p, 27% C 2p"], [10.1, 55.0, 2, "59% O 2p, 27% C 2p"], [10.4, 53.3, 4, "48% O 2p, 34% C 2p"], [10.7, 51.5, 4, "42% C 2p, 34% O 2p"], [12.2, 37.3, 10, "53% C 2p, 28% H 1s"], [12.5, 36.9, 6, "50% C 2p, 30% H 1s"], [13.0, 29.7, 8, "56% C 2p, 40% H 1s"], [13.0, 42.2, 6, "44% C 2p, 26% H 1s"], [13.2, 41.2, 2, "44% C 2p, 25% H 1s"], [13.9, 29.7, 14, "56% C 2p, 32% H 1s"], [14.0, 30.0, 2, "54% C 2p, 31% H 1s"], [15.2, 30.7, 16, "62% C 2p, 22% H 1s"], [15.7, 35.9, 8, "52% C 2p"], [18.0, 47.2, 6, "24% C 2p, 23% C 2s"], [18.3, 44.8, 2, "23% C 2p, 23% C 2s"], [22.3, 35.6, 16, "47% C 2s, 32% H 1s"], [24.5, 45.0, 8, "50% C 2s"], [29.6, 68.0, 8, "58% O 2s"], [44.8, 64.7, 6, "96% Ti 3p", "DFT's"], [69.9, 37.0, 2, "96% Ti 3s", "DFT's"], [279.6, 435.5, 32, "99% C 1s", "DFT's"], [522.2, 793.8, 8, "100% O 1s", "DFT's"]], "BEB_cross_section_Å²": {"10 eV": 0.153, "12 eV": 1.45, "15 eV": 6.78, "20 eV": 19.8, "30 eV": 38.7, "50 eV": 54.5, "70 eV": 58.2, "100 eV": 57.0, "200 eV": 45.7, "500 eV": 27.0, "1000 eV": 16.4}, "its_peak": {"eV": 76, "Å²": 58.3}, "BEB_rate_coefficient_for_Maxwellian_electrons_m³_per_s": {"kT = 2 eV": 1.1e-15, "kT = 3 eV": 9.8e-15, "kT = 5 eV": 6.9e-14, "kT = 10 eV": 3.8e-13}, "agreement": "Its first level, at 9.32 eV, is 3% above ωB97M-V's vertical ionisation energy. Its peak is 18% above that on Hartree–Fock's levels, and its rate at kT = 3 eV is 66% above theirs."}, "in_ωB97M-V": {"dipole_moment_D": 1.52, "mean_polarisability_Å³": 37.7}, "atoms_in_ωB97X-D3(BJ)_Å": "Ti 0.000 0.000 0.000; C 2.199 -2.967 0.562; C 2.211 -1.635 1.315; C 3.289 -0.703 0.755; C 2.405 -1.858 2.816; O 0.938 -1.018 1.140; H 3.166 -3.486 0.660; H 1.410 -3.624 0.960; H 2.003 -2.793 -0.508; H 4.292 -1.140 0.884; H 3.117 -0.525 -0.318; H 3.260 0.267 1.275; H 1.597 -2.492 3.214; H 3.370 -2.349 3.020; H 2.383 -0.896 3.350; C -1.759 -3.013 -0.638; C -2.399 -1.865 0.149; C -3.834 -1.618 -0.321; C -2.356 -2.153 1.652; O -1.661 -0.674 -0.105; H -2.297 -3.959 -0.466; H -1.779 -2.794 -1.716; H -0.711 -3.147 -0.326; H -4.270 -0.769 0.226; H -3.845 -1.378 -1.396; H -4.463 -2.507 -0.153; H -2.808 -1.319 2.211; H -1.313 -2.270 1.984; H -2.910 -3.074 1.892; C -0.845 3.707 1.614; C -0.266 2.315 1.880; C -1.246 1.467 2.697; C 1.085 2.411 2.591; O -0.056 1.697 0.613; H -0.150 4.292 0.993; H -1.018 4.249 2.558; H -1.802 3.622 1.076; H -0.824 0.467 2.883; H -2.194 1.349 2.150; H -1.457 1.937 3.671; H 1.496 1.402 2.752; H 0.985 2.907 3.570; H 1.797 2.983 1.977; C 1.154 -1.669 -3.271; C 0.728 -0.224 -3.000; C -0.710 0.019 -3.465; C 1.690 0.762 -3.666; O 0.796 0.000 -1.599; H 1.128 -1.893 -4.349; H 0.481 -2.369 -2.753; H 2.179 -1.837 -2.906; H -1.401 -0.661 -2.944; H -1.012 1.053 -3.236; H -0.806 -0.141 -4.550; H 2.714 0.601 -3.295; H 1.689 0.635 -4.760; H 1.396 1.795 -3.429", "run_times": ["ωB97X-D3(BJ) relaxations of a neutral species, with its vibrations, and its single points in four functionals and with spin–orbit coupling, and its ions at that structure, its Hartree–Fock orbitals and its dipole in small fields, in PySCF (57 atoms): 11,451 s on 32 vCPUs (AMD EPYC).", "ωB97X-D3(BJ) single points of a neutral and its cation, with the neutral's Hartree–Fock orbitals and G0W0 levels, in PySCF (57 atoms): 7,621 s on 60 vCPUs (AMD EPYC)."]}